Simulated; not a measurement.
{"formula": "Y2ScIn", "space_group": "Imm2", "property": "electric field gradients and quadrupole couplings", "method": {"name": "r²SCAN", "program": "dft", "known_error": "In our tests on 74 crystals, 83 quadrupole couplings of various elements lay typically 10% from the measured ones, and within 25% four times in five, though small ones can be far off."}, "notes": ["The gradients are for atoms at rest. Vzz is the tensor's principal value of largest size. A coupling is the size of eQVzz/h, for the isotope's tabulated quadrupole moment Q (Stone, IAEA, INDC(NDS)-0833, 2021). A site's number counts its element's sites in the structure's order.", "Spin–orbit coupling is left out, which can move the gradients at and beside In. In our tests it moved some heavy elements' by next to nothing, and Bi's in Bi₂Se₃ by over half."], "caution": "Some of these results are doubtful; see the notes after them.", "structure": {"cell": {"a": 3.797, "b": 5.234, "c": 11.214}, "sites": [["Y", "2a", 0, 0, 0], ["Y", "2b", 0, 0.5, 0.2215], ["Sc", "2a", 0, 0, 0.4447], ["In", "2b", 0, 0.5, 0.7352]], "relaxed_in": "r²SCAN", "starting_structure": "a calculated one from the Alexandria database"}, "values": {"sites": {"Y1": {"Vzz_1e21_V_per_m2": 6.56, "asymmetry": 0.22}, "Y2": {"Vzz_1e21_V_per_m2": -3.53, "asymmetry": 0.62}, "Sc": {"Vzz_1e21_V_per_m2": 2.95, "asymmetry": 0.03, "isotope": "45Sc", "quadrupole_coupling_size_MHz": 15.7, "highest_NQR_line_MHz": 3.36}, "In": {"Vzz_1e21_V_per_m2": 2.08, "asymmetry": 0.99, "isotope": "115In", "quadrupole_coupling_size_MHz": 38.8, "highest_NQR_line_MHz": 5.92}}}, "ground_state": {"method": "r²SCAN", "program": "dft", "energy_above_hull_meV_per_atom": 60, "magnetic_order": "none"}, "notes_on_the_results": {"notes": ["By Löwdin's projections, In's p orbital along the axis of Vzz holds 0.82 electrons, and the two across it 0.95 each on average. These counts move charge from anions to cations, so they compare only between sites with like neighbours, and to about 0.03 electron. In our tests an imbalance of under 0.2 electron followed the gradient poorly.", "At Y1, Y2 and Sc, a coarser mesh of k-points may change the gradient by up to a quarter, or by 0.04 × 10²¹ V/m² where it is small.", "Where the asymmetry is near 1, Vzz's sign and axis say little.", "The remaining notes are on the crystal's structure and ground state.", "Another structure of this formula, one from Alexandria in space group P2_1/m, lies 17 meV per atom below the crystal."]}, "run_times": {"this_property": ["r²SCAN single point with electric field gradients, 2 runs (4 atoms): 26 s (3,888 k-points) and 47 s (9,000 k-points) on 16 vCPUs (Intel Xeon).", "r²SCAN single point (4 atoms, 1,944 k-points): 37 s on 4 vCPUs (AMD EPYC).", "Together these used 22 vCPU-minutes."]}}